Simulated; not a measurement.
{"formula": "Tm2(CO3)3", "space_group": "I2_13", "property": "relaxed structure and formation energy", "method": {"name": "r²SCAN", "program": "our DFT code", "known_error": "On compounds of trivalent lanthanides with 4f in the core in our tests, it missed measured volumes by 1.5% and five formation enthalpies by 0.1 eV per atom on average. Its competing phases and elements may have used any of our builds. Put on one zero, their energies agreed within 0.13 meV per atom in nine of ten, but about one magnetic run in fifty ended in another state."}, "notes": ["A learned potential took the relaxation's first steps, and DFT finished it. No distortion of lower symmetry was looked for, except any that an order of spins or orbitals brings, so the crystal may be unstable against one.", "The hull is built from a list of measured and predicted phases of these elements, in the same method. Most of those were relaxed by a learned potential and then loosely by DFT, which in a few left the potential's cell as it was.", "A label such as O1 counts that element's sites, in the structure's order.", "Our list of phases has no other structure of this formula, so none was compared.", "Tm is calculated as trivalent, with its 4f electrons held in the core, so their moment and levels are left out. Its PAW file is pslibrary's, regenerated with an added f projector that was set by agreement with VASP.", "Holding 4f in the core leaves false steps in formation energy from one lanthanide to the next. In our tests against measurement, and relative to La₂O₃, the sesquioxides in plain r²SCAN are bound too weakly by 0.4 eV for each Pr, 0.25 for Nd and 0.1 for Sm, and too strongly by up to 0.1 for Tb to Er and 0.2 for Tm. Gd's and Lu's, with 4f in the valence, are 0.15 and 0.2 too weak on that scale. The steps are smaller in alloys. The energy above the hull mostly cancels these steps. A frozen 4f shell overstates the lanthanides' contraction. In our r²SCAN tests against measured cells, insulators' volumes were typically 2% too large with Pr or Nd and 1 to 2% too small with Dy to Tm, against 0.5% too large with Y, La or Lu. Tm's empty 4f level may really lie below the conduction band, and narrow the gap.", "The gap in r²SCAN is usually too narrow, unless a real 4f level lies inside it."], "structure": {"cell": {"a": 8.998}, "sites": [["Tm", "8a", 0.0299, 0.0299, 0.0299], ["C", "12b", 0.34, 0, 0.25], ["O", "12b", 0.4823, 0, 0.25], ["O", "24c", 0.0002, 0.1263, 0.2711]], "relaxed_in": "r²SCAN", "before_relaxation": {"source": "a guess, made by putting other elements into another crystal's structure, and relaxing or resizing it with learned potentials", "space_group": "I2_13", "cell": {"a": 9.118}, "sites": [["Tm", "8a", 0.0326, 0.0326, 0.0326], ["C", "12b", 0.3429, 0, 0.25], ["O", "12b", 0.4834, 0, 0.25], ["O", "24c", 0.0058, 0.1268, 0.2739]]}}, "values": {"formation_energy_eV_per_atom": -2.45, "energy_above_hull_meV_per_atom": 0, "band_gap_eV": 6.62, "gap_is_direct": false, "least_direct_gap_eV": 6.7, "density_g_per_cm3": 4.72, "volume_Å3_per_atom": 13.01, "magnetic_order_without_4f_moments": "none", "dimensions_of_bonding": 3, "is_polar": false, "nearest_neighbours_Å": {"C–O": 1.27, "Tm–O": 2.29}, "neighbours": {"Tm": "9 O (3 at 2.29, 3 at 2.35 and 3 at 2.54 Å)", "C": "3 O (2 at 1.27 and 1 at 1.28 Å)", "O1": "1 C at 1.28 Å and 2 Tm at 2.54 Å", "O2": "1 C at 1.27 Å and 2 Tm at 2.29 and 2.35 Å"}, "shortest_distances_of_other_pairs_Å": {"Tm–C": 2.79, "Tm–Tm": 4.0}, "lowest_mixture_of_other_formulas": [{"formula": "Tm2O2(CO3)", "space_group": "Cmcm", "share_of_atoms": 0.571, "formation_energy_eV_per_atom": -3.119, "structure_is_by_analogy": true}, {"formula": "CO2", "space_group": "Pa-3", "share_of_atoms": 0.429, "formation_energy_eV_per_atom": -1.365, "structure_is_from": "the Materials Project"}], "energy_above_that_mixture_meV_per_atom": -83}, "notes_on_the_results": {"notes": ["Through its 9 O, Tm shares edges with 3 Tm and 3 C, and corners with 3 Tm and 3 C. Through its 3 O, C shares edges with 2 Tm, and corners with 2 Tm.", "The formation energy is relative to hcp Tm (taken without spin, though weak 5d moments would lower that metal by about 25 meV per atom in r²SCAN with 4f frozen), graphite and O₂ molecules.", "The relaxed crystal is itself among the listed phases, one built by analogy.", "No moments survive from a start with parallel spins.", "The band gap is indirect, from H to a point near k = (0.27, 0, 0). The least direct gap lies at a point near k = (0.66, 0, 0). Here k is in the reciprocal axes of the conventional cell."]}, "run_times": {"relaxation_and_ground_state": ["The learned potential PET-OMat, first guess at the structure, which DFT may not use (28 atoms): 12 s on 4 vCPUs (AMD EPYC).", "Our DFT code, r²SCAN single point, 2 runs (28 atoms): 33 s (3×3×3 k-mesh, spin-polarised) and 37 s (5×5×5 k-mesh) on 4 vCPUs (Intel Xeon).", "Our DFT code, r²SCAN relaxation (28 atoms, 3×3×3 k-mesh, 6 steps): 28 s on 4 vCPUs (Intel Xeon).", "Our DFT code, r²SCAN single point with band energies, 2 runs (28 atoms, 3×3×3 k-mesh): 9 s (bands at 22 k-points) and 11 s (bands at 23 k-points) on 16 vCPUs (Intel Xeon).", "Together these used 13 vCPU-minutes."]}}